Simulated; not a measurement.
{"formula": "BaS3", "space_group": "P-42_1m", "property": "piezoelectric response", "method": {"name": "r²SCAN+rVV10, from the Berry phases and stresses of strained cells, the Born charges and the vibrations at Γ, at 0 K, with the response to a field in r²SCAN", "program": "dft", "known_error": "In our tests of r²SCAN on three crystals like wurtzite, d₃₃ was 2 to 20% from the measured one, and a soft crystal's coefficients, or those whose electrons' and atoms' parts largely cancel, can be much further off."}, "notes": ["The coefficients are the independent ones of one domain, in Voigt's notation, with x along a and y in the plane of a and b. e is for a held strain, and d for a free crystal.", "The remaining notes are on the crystal's structure and ground state.", "The gap in r²SCAN+rVV10 is typically 20 to 30% too narrow, by our tests."], "caution": "The crystal's structure or ground state is in some doubt; see the notes after the results.", "structure": {"cell": {"a": 6.874, "c": 4.16}, "sites": [["Ba", "2a", 0, 0, 0], ["S", "2c", 0, 0.5, 0.207], ["S", "4e", 0.1798, 0.6798, 0.4774]], "relaxed_in": "r²SCAN+rVV10", "starting_structure": "a calculated one from the Materials Project"}, "values": {"largest_longitudinal_e_C_per_m2": 0.32, "largest_longitudinal_d_pC_per_N": 5.0, "largest_shear_d_pC_per_N": 9.1, "size_of_hydrostatic_d_pC_per_N": 0.0, "largest_longitudinal_g_mV_m_per_N": 49.0, "largest_thickness_coupling_k2_percent": 1.3, "largest_shear_thickness_coupling_k2_percent": 2.7, "largest_clamped_film_e31f_C_per_m2": 0.37, "largest_harvesting_figure_GPa": 1.5, "e_C_per_m2": {"e14": -0.24, "e36": -0.37}, "d_pC_per_N": {"d14": -8.3, "d36": -9.1}, "elastic_constants_GPa": {"C11": 69.5, "C12": 37.8, "C13": 24.2, "C33": 68.9, "C44": 28.5, "C66": 40.2}}, "ground_state": {"method": "r²SCAN+rVV10", "program": "dft", "energy_above_hull_meV_per_atom": 0, "magnetic_order": "none"}, "notes_on_the_results": {"notes": ["The longitudinal e is largest in size along (x, y, z) = (0.58, 0.58, 0.58), at −0.32 C/m². Of that, −0.13 comes from the electrons with the atoms held, and −0.19 from the atoms' shifts, to which the vibration at 100 cm⁻¹ (56% S and 44% Ba, by kinetic energy) gives −0.15.", "A plate's most nearly longitudinal thickness vibration has a coupling k² of up to 1.3%, with the plate's normal along (x, y, z) = (0.55, 0.55, 0.64). Along it, the static permittivity with the cell held is 11.0, and the stiffness against stretching is 84 GPa. A shear thickness vibration's k² is up to 2.7%, with the normal along (x, y, z) = (0.66, 0.00, 0.75).", "In a film that its substrate holds in the plane, the transverse coefficient e₃₁,f, which is the charge on its faces for a stretch in the plane, is up to 0.37 C/m² in size, with the film's normal along c. The harvesting figure e₃₁,f²/ε is up to 1.5 GPa, with the normal along c, where the film's relative permittivity is 10.0.", "In size, the largest longitudinal d is 5.0 pC/N, along (x, y, z) = (0.58, 0.58, 0.58). The largest voltage coefficient g of a plate with electrodes on its faces, which is d over the free crystal's permittivity, both along its normal, is 49.0 mV m/N, along (x, y, z) = (0.57, 0.57, 0.59). The largest shear coefficient of any cut is 9.1 pC/N in size, with the field along c, and the shear in the plane normal to the field. The crystal isn't polar, so an equal pressure on all sides gives no polarisation.", "The remaining notes are on the crystal's structure and ground state.", "Learned potentials relaxed some other structures of this formula and put them higher, and DFT didn't calculate them, so one may still be lower."]}, "run_times": {"this_property": ["r²SCAN+rVV10 finite-difference Γ-point phonons with their ground state (8 atoms, 72 k-points): 2.1 min on 16 vCPUs (AMD EPYC).", "r²SCAN DFPT permittivity and Born charges with their ground state (8 atoms, 72 k-points, 288-point k-mesh for the field's response in a reduced basis): 64 s on 4 vCPUs (AMD EPYC).", "r²SCAN+rVV10 single point with Berry-phase polarisation, 5 runs (8 atoms, 200 k-points): 18 to 38 s each on 4 vCPUs (AMD EPYC), summing to 2.3 min.", "Together these used 47 vCPU-minutes."]}}